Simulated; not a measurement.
{"formula": "Mg5Se4S", "space_group": "Immm", "property": "point defect", "of": {"defect": "Se on S's site"}, "method": {"name": "DD-RSH-CAM supercell at one k-point, with the atoms held where r²SCAN left them after a search in PBEsol, and corrected for its size", "program": "VASP 6.6.1, with our DFT code for the band gap and the permittivities, and pydefect 0.10.1 for the correction"}, "notes": ["Charges from +2 to −2 were calculated, in a supercell of 60 atoms whose images lie 11.5 Å apart. There, at one mean-value k-point, away from Γ, VASP relaxed 16 defect structures with PBEsol, and then, with r²SCAN, the best at each charge that the defect held. A relaxation stops, often at its first step in the second functional, once it is predicted to gain under 4 meV more in the first or 8 meV in the second, and that gain is counted. One that runs out of steps may have up to 50 meV left. The size correction (after Kumagai and Oba) uses a static permittivity of 16.7 to 18.6 by axis.", "An electron that might trap itself beside it wasn't sought. Only the nearest neighbours are listed, so longer bonds may be left out.", "The remaining notes are on the crystal's structure and ground state.", "The gap in r²SCAN is typically 20 to 30% too narrow, by our tests."], "values": {"host_band_gap_eV": 3.15, "stable_charges": [0], "transition_levels": []}, "structure": {"cell": {"a": 3.83, "b": 5.422, "c": 19.167}, "sites": [["Mg", "2a", 0, 0, 0], ["Mg", "4i", 0, 0, 0.2016], ["Mg", "4i", 0, 0, 0.4055], ["Se", "4j", 0.5, 0, 0.0991], ["Se", "4j", 0.5, 0, 0.302], ["S", "2d", 0.5, 0, 0.5]], "relaxed_in": "r²SCAN", "starting_structure": "a calculated one from the Alexandria database"}, "ground_state": {"method": "r²SCAN", "program": "our DFT code", "energy_above_hull_meV_per_atom": 17, "magnetic_order": "none"}, "notes_on_the_results": {"notes": ["VASP then ran DD-RSH-CAM on one of the defect's structures and on the perfect cell, with the atoms held. Those are the states that were stable in r²SCAN or might become so, and the hybrid hasn't tested any other charge. The valence-band top is the perfect cell's highest level, moved by r²SCAN's step from its k-point to the true top, and the gap of 3.1 eV is DD-RSH-CAM's by our DFT code. DD-RSH-CAM's share of exact exchange falls from 100% at short range to 18% at long range, which is the inverse of the crystal's electronic permittivity, and is half way between at 0.4 Å.", "The defect is neutral at every Fermi level, with no level found in the gap. No positive state was found to be stable in the gap. No negative state was found to be stable in the gap.", "Counting from the valence-band top, the study from r²SCAN's energies, in HSE06's gap of 2.7 eV, has no level in the gap.", "At a charge of 0, it has 6 Mg at 2.70 to 2.78 Å, where S had 6 Mg at 2.64 to 2.71 Å."], "on_the_method": {"known_error": "This sort of defect wasn't checked systematically, but donors' levels deeper than 0.1 eV were 0.4 eV from measured ones on average, and anion vacancies' 0.2 eV."}}, "run_times": {"this_property": ["Our DFT code, r²SCAN DFPT permittivity and Born charges with their ground state (10 atoms, 80 k-points, further k-points of its own for the field's response): 18 s on 16 vCPUs (AMD EPYC).", "Our DFT code, RPA@r²SCAN dielectric matrix at one q-point with its ground state (10 atoms, 9 k-points, 830 empty bands, 150 eV screening cutoff): 24 s on 16 vCPUs (AMD EPYC).", "Our DFT code, DD-RSH-CAM single point (10 atoms, 64 k-points): 58 s on 16 vCPUs (AMD EPYC).", "Our DFT code, DD-RSH-CAM's screened stand-in single point with band energies (10 atoms, 64 k-points, bands at 1 k-point): 81 s on 16 vCPUs (AMD EPYC).", "Our DFT code, r²SCAN single point (10 atoms, 48 k-points): 8 s on 4 vCPUs (AMD EPYC).", "Our DFT code, HSE06 single point with band energies (10 atoms, 64 k-points, bands at 1 k-point): 61 s on 16 vCPUs (AMD EPYC).", "Our DFT code, r²SCAN single point with band energies (10 atoms, 144 k-points, bands at 4 k-points): 11 s on 4 vCPUs (AMD EPYC).", "Our DFT code, r²SCAN DFPT Γ-point phonons, permittivity and Born charges with their ground state (10 atoms, 80 k-points, further k-points of its own for the field's response): 34 s on 16 vCPUs (AMD EPYC).", "pydefect, finite-size charge corrections, 17 runs: 2 to 3 s each on 4 vCPUs (AMD EPYC), summing to 39 s.", "Its runs, timed or not, include those on the perfect crystal, and the semilocal search for the defect's structures."]}}